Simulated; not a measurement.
{"formula": "Cs3SrCd2F9", "space_group": "P-3m1", "property": "Bader charges", "method": {"name": "r²SCAN, with Bader's analysis of the density", "program": "our DFT code", "known_error": "In our tests on over 100 crystals, our DFT code's and VASP's mean charges of an element differed by 0.01 e in the median, and by about 0.3 e at most, in perchlorates, where our DFT code's match a calculation with all the electrons."}, "notes": ["A Bader charge is not an oxidation state: in a salt it's usually smaller, and in an alloy it also counts how the atoms share the space.", "Our own script averages the atoms' charges, and gives any maximum of the density on a bond between two like atoms of a non-metal or metalloid to those atoms.", "The remaining notes are on the crystal's structure and ground state.", "The gap of a halide in r²SCAN is typically 25 to 35% too narrow, by our tests."], "values": {"mean_charges_e": {"Cs": 0.91, "Sr": 1.69, "Cd": 1.49, "F": -0.82}, "mean_basin_volumes_Å3": {"Cs": 33.4, "Sr": 16.2, "Cd": 14.0, "F": 15.7}}, "structure": {"cell": {"a": 6.453, "c": 7.926}, "sites": [["Cs", "1a", 0, 0, 0], ["Cs", "2d", "1/3", "2/3", 0.3266], ["Sr", "1b", 0, 0, 0.5], ["Cd", "2d", "1/3", "2/3", 0.8406], ["F", "3e", 0.5, 0, 0], ["F", "6i", 0.1724, 0.8276, 0.6762]], "relaxed_in": "r²SCAN", "starting_structure": "a calculated one from the Alexandria database"}, "ground_state": {"method": "r²SCAN", "program": "our DFT code", "energy_above_hull_meV_per_atom": 11, "magnetic_order": "none"}, "run_times": {"this_property": ["Our DFT code, r²SCAN single point with Bader charges (15 atoms, 144 k-points): 26 s on 4 vCPUs (Intel Xeon)."]}}